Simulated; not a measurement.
{"formula": "Co3Ge", "space_group": "Pm-3m", "property": "electric field gradients and quadrupole couplings", "method": {"name": "r²SCAN", "program": "dft", "known_error": "In our tests on 74 crystals, none a known magnet or with a U, 83 quadrupole couplings lay typically 10% from the measured ones, but small ones can be far off, and in four salts with nearly degenerate d orbitals Fe's Mössbauer splittings were mostly 1.6 to 3 times too large."}, "notes": ["The gradients are for atoms at rest. Vzz is the tensor's principal value of largest size. A coupling is the size of eQVzz/h, for the isotope's tabulated quadrupole moment Q (Stone, IAEA, INDC(NDS)-0833, 2021).", "The gradients are those of the magnetic state, whose order, uneven filling of the orbitals or slight distortion can give a site a gradient or an asymmetry that the structure's symmetry forbids. Where it makes a site's atoms differ, the largest is given. An NQR line leaves out the hyperfine field of that order, which would split it.", "The remaining notes are on the crystal's structure and ground state.", "r²SCAN puts the magnetic metals Cr, Fe and Co too low in energy beside many of their compounds, so one that has been made can seem unstable, most of all where that element is among its competing phases.", "r²SCAN can give a metal moments that are too large, or that the real one lacks, and can choose the wrong order."], "structure": {"cell": {"a": 3.594}, "sites": [["Co", "3c", 0, 0.5, 0.5], ["Ge", "1a", 0, 0, 0]], "relaxed_in": "r²SCAN", "starting_structure": "a calculated one from the Open Quantum Materials Database"}, "values": {"sites": {"Co": {"Vzz_1e21_V_per_m2": 2.11, "asymmetry": 0.0, "Vzz_axis": "along ⟨100⟩", "isotope": "59Co", "quadrupole_coupling_size_MHz": 21.4, "highest_NQR_line_MHz": 4.59}, "Ge": {"Vzz_1e21_V_per_m2": 0.0}}}, "ground_state": {"method": "r²SCAN", "program": "dft", "energy_above_hull_meV_per_atom": 111, "magnetic_order": "ferromagnetic"}, "notes_on_the_results": {"notes": ["Among the atoms of Co, Vzz lies along 3 different directions.", "By Löwdin's projections, Co's d orbitals hold 7.80 electrons, and dxy + dx²−y² − (dxz + dyz)/2 − dz² is +0.20, with z along the axis of Vzz. These counts move charge from anions to cations, so they compare only between sites with like neighbours, and to about 0.03 electron. A positive imbalance makes Vzz more positive, but uneven p orbitals, which aren't counted, often outweigh it.", "The remaining notes are on the crystal's structure and ground state.", "Another structure of this formula, one built by analogy with a form of Fe₃Ge, in space group Fm-3m, lies 77 meV per atom below the crystal."]}, "run_times": {"this_property": ["r²SCAN single point with electric field gradients (4 atoms, 21,296 k-points, spin-polarised): 48 s on 16 vCPUs (Intel Xeon).", "r²SCAN single point with electric field gradients (4 atoms, 8,788 k-points, spin-polarised): 66 s on 4 vCPUs (Intel Xeon).", "r²SCAN single point (4 atoms, 5,488 k-points, spin-polarised): 63 s on 4 vCPUs (Intel Xeon).", "Together these used 21 vCPU-minutes."]}}